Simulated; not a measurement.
{"formula": "Y5Os4Si14", "space_group": "P2_1/c", "property": "Bader charges", "method": {"name": "r²SCAN, with Bader's analysis of the density", "program": "our DFT code", "known_error": "In our tests on over 100 crystals, our DFT code's and VASP's mean charges of an element differed by 0.01 e in the median, and by about 0.3 e at most, in perchlorates, where our DFT code's match a calculation with all the electrons."}, "notes": ["Sites are numbered by element in the order of the structure's list, and are given only where an element's atoms differ by 0.05 e or more.", "A Bader charge is not an oxidation state: in a salt it's usually smaller, and in an alloy it also counts how the atoms share the space.", "Our own script averages the atoms' charges, and gives any maximum of the density on a bond between two like atoms of a non-metal or metalloid to those atoms.", "Electrons between the atoms, as in an electride, count as an atom's unless the density has a maximum there.", "The values leave out spin–orbit coupling."], "values": {"mean_charges_e": {"Y": 1.72, "Os": -1.69, "Si": -0.13}, "charges_of_unlike_sites_e": {"Y1": 1.78, "Y2": 1.7, "Y3": 1.7, "Os1": -1.6, "Os2": -1.77, "Si1": 0.73, "Si2": 0.04, "Si3": -0.03, "Si4": 0.01, "Si5": -0.02, "Si6": -0.57, "Si7": -1.09}, "mean_basin_volumes_Å3": {"Y": 14.7, "Os": 22.0, "Si": 17.3}}, "structure": {"cell": {"a": 12.82, "b": 8.031, "c": 7.931, "beta": 98.49}, "sites": [["Y", "2a", 0, 0, 0], ["Y", "4e", 0.3624, 0.2452, 0.3421], ["Y", "4e", 0.3637, 0.7487, 0.3369], ["Os", "4e", 0.0005, 0.6267, 0.8707], ["Os", "4e", 0.2528, 0.5, 0.5599], ["Si", "4e", 0.0003, 0.6665, 0.1651], ["Si", "4e", 0.1777, 0.0067, 0.7618], ["Si", "4e", 0.1775, 0.2209, 0.5495], ["Si", "4e", 0.1777, 0.5063, 0.8225], ["Si", "4e", 0.178, 0.7205, 0.0366], ["Si", "4e", 0.4398, 0.5004, 0.6061], ["Si", "4e", 0.4491, 0.0002, 0.6145]], "relaxed_in": "r²SCAN", "starting_structure": "a calculated one from the Materials Project"}, "ground_state": {"method": "r²SCAN", "program": "our DFT code", "energy_above_hull_meV_per_atom": 0, "magnetic_order": "none"}, "run_times": {"this_property": ["Our DFT code, r²SCAN single point with Bader charges (46 atoms, 108 k-points): 1.8 min on 16 vCPUs (AMD EPYC)."]}}